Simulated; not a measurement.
{"formula": "RbK2NaI4", "space_group": "P2/m", "property": "effective masses", "method": {"name": "r²SCAN+rVV10 without spin–orbit coupling or phonons, as the bare bands' conductivity masses, averaged over each edge's carriers at 300 K", "program": "The DFT code and BoltzTraP2 26.3.1", "known_error": "In our tests against HSE06 with spin–orbit coupling, r²SCAN's mean masses were 8% off for the electrons of 12 semiconductors and 13% off for the holes of nine, which were mostly too light."}, "notes": ["A carrier's mass is the harmonic mean over directions.", "The distance to the next band is the least at one k-point, among the states within 0.1 eV of the edge.", "Spin–orbit coupling on its heavy atoms can change the masses markedly.", "The remaining notes are on the crystal's structure and ground state.", "The gap of a halide in r²SCAN+rVV10 is typically 25 to 35% too narrow, by our tests.", "With spin–orbit coupling a gap in r²SCAN+rVV10 is usually too narrow, so it needn't be nearer the real one than the gap without."], "structure": {"cell": {"a": 8.493, "b": 4.904, "c": 8.552, "beta": 109.3}, "sites": [["Rb", "1a", 0, 0, 0], ["K", "1e", 0.5, 0.5, 0], ["K", "1g", 0.5, 0, 0.5], ["Na", "1f", 0, 0.5, 0.5], ["I", "2m", 0.238, 0, 0.7304], ["I", "2n", 0.2489, 0.5, 0.2675]], "relaxed_in": "r²SCAN+rVV10", "starting_structure": "a calculated one from the Alexandria database"}, "values": {"electron_mass_mₑ": 0.34, "electron_density_of_states_mass_mₑ": 0.33, "effective_density_of_conduction_states_at_300_K_per_cm3": 4.8e+18, "conduction_bottom_at": "Γ", "distance_to_the_next_conduction_band_eV": 0.85, "hole_mass_mₑ": 2.4, "hole_masses_by_direction_mₑ": {"along b": 2.3, "at 4° from [101]": 2.4, "at 4° from [10−1]": 2.5}, "hole_density_of_states_mass_mₑ": 3.9, "effective_density_of_valence_states_at_300_K_per_cm3": 2e+20, "valence_top_at": "Γ", "distance_to_the_next_valence_band_eV": 0.0}, "ground_state": {"method": "r²SCAN+rVV10", "program": "dft", "energy_above_hull_meV_per_atom": 22, "magnetic_order": "none"}, "notes_on_the_results": {"notes": ["Two bands meet at the valence top, to within 5 meV."]}, "run_times": {"this_property": ["r²SCAN+rVV10 single point with band energies (8 atoms, 32 k-points, bands at 46 k-points): 26 s on 4 vCPUs (Intel Xeon).", "r²SCAN+rVV10 single point with band energies, 5 runs (8 atoms, 32 k-points): from 6 s (bands at 223 k-points) to 19 s (bands at 320 k-points) on 16 vCPUs, summing to 64 s.", "BoltzTraP2, band interpolation and Boltzmann transport (8 atoms, 10 bands, 584 irreducible k-points): 16 s on 4 vCPUs (AMD EPYC).", "Together these used 20 vCPU-minutes."]}}